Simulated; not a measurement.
{"formula": "Na3Fe2SbO6", "space_group": "C2/m", "property": "band gap", "method": {"name": "HSE06, without phonons or spin–orbit coupling, but for the values that name the coupling", "program": "dft", "known_error": "In our tests on 44 magnetic insulators of 3d metals, HSE06 missed the measured gap, mostly an edge of absorption, by 0.7 eV on average, and was usually too wide."}, "notes": ["Those differ slightly, which adds to the error of any difference between the runs, and can by itself fail a check.", "Whether the gap is direct is judged in the zone of the magnetic cell, which is twice as large as the crystal's primitive cell and folds its bands.", "That is with the moments along c, and is only an estimate, since a magnet's band edges may be other states in the two methods.", "The remaining notes are on the crystal's structure and ground state.", "r²SCAN+U can choose the wrong magnetic order, or give one to a crystal that really has none."], "structure": {"cell": {"a": 5.47, "b": 9.384, "c": 5.651, "beta": 109.55}, "sites": [["Na", "2a", 0, 0, 0], ["Na", "4g", 0, 0.3253, 0], ["Fe", "4h", 0, 0.1669, 0.5], ["Sb", "2d", 0, 0.5, 0.5], ["O", "4i", 0.2558, 0, 0.6999], ["O", "8j", 0.2205, 0.3445, 0.7096]], "relaxed_in": "r²SCAN+U (U = 2.5 eV on Fe)", "starting_structure": "a measured one from the Crystallography Open Database"}, "values": {"band_gap_eV": 2.24, "gap_type": "indirect", "least_direct_gap_eV": 2.29, "band_gap_with_spin_orbit_eV": 2.24, "sizes_of_the_largest_moments_within_atomic_spheres_μB": {"Fe": 3.5}}, "ground_state": {"method": "r²SCAN+U", "program": "dft", "energy_above_hull_meV_per_atom": 0, "band_gap_eV": 1.75, "band_gap_with_spin_orbit_eV": 1.75, "magnetic_order": "antiferromagnetic"}, "notes_on_the_results": {"notes": ["Spin–orbit coupling doesn't change the gap in r²SCAN+U on this structure, and so is taken not to change HSE06's."]}, "run_times": {"this_property": ["HSE06 single point with band energies (24 atoms, 32 k-points, bands at 1 k-point, spin-polarised): 2.3 min on 16 vCPUs (AMD EPYC).", "PBEsol+U single point, 2 runs (24 atoms, 12 k-points, spin-polarised): 8 to 12 s each on 4 vCPUs (AMD EPYC).", "PBEsol+U search for the lowest filling of the orbitals (24 atoms, 12 k-points, spin-polarised, light settings): 33 s on 4 vCPUs (AMD EPYC).", "HSE06 single point with band energies (24 atoms, 32 k-points, bands at 1 k-point, spin-polarised): 7.5 min on 16 vCPUs (AMD EPYC).", "Together these used 2.7 vCPU-hours."]}}